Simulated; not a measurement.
{"material": "amorphous Sr₀.₆Sc₀.₄O₁.₂ on 4H-SiC", "family": "amorphous insulators on GaN and silicon carbide", "design": {"channel": "4H-SiC", "host": "Sr", "guest": "Sc", "share": 0.4, "nitrogen": 0}, "what": "one cell of amorphous Sr₀.₆Sc₀.₄O₁.₂", "formula": "Sc18Sr27O54", "method": "Quenched from the melt with the learned potential PET-MAD, which also gave the vibrations, and relaxed with its cell in r²SCAN (our DFT code). The gap with vibrations is from one snapshot, so its difference from the gap at rest is noisy. A gap is at Γ. It passes over one filled level for every 20 anions, and up to as many empty ones that are spread over fewer than ten atoms. Our DFT code is version 0.2.0, and VASP is version 6.6.1, in our patched build r10. PET-MAD gives forces in two ways, as the gradient of its energy and by a quicker direct prediction, which needn't agree with it. This cell was quenched with the gradient, and the glasses in the method's own check against measurements with the direct forces. The optical permittivity is from r²SCAN in VASP.", "check_against_measurements": {"summary": "Barriers for holes were compared with 18 photoemission values from three groups, mostly of simple oxides on GaN. A change of insulator within one group's values was 0.63 eV off, against 1.03 eV for predicting no change, but among the metal oxides alone it was hardly better than predicting no change. Barriers for electrons failed the same check (1.6 eV off, no better than no change), and oxynitrides, the interface's own dipole and the other properties are unchecked.", "properties": {"barrier for holes": {"bar": "missed, with an error in a change of 0.63 eV, where 0.5 was allowed and predicting no change gives 1.03", "least_change_taken_as_resolved": "0.65 eV"}}, "failed": {"barrier for electrons": "an error in a change of 1.63 eV, against a bar of 0.50 and 1.60 for predicting no change"}}, "known_limit": "Against 12 measured cases on GaN and SiC, ten of this method's conduction edges were within about 0.8 eV, as often high as low. MgO's was about 3 eV too low, and that of an oxide of Al and Ti 1.5 eV too high. So a change in the barrier for electrons between insulators was no better than predicting none.", "caveats": ["By our own rule, a cell is partly crystallised if its cations' strongest Bragg peak is over half a perfect crystal's. Glassy ones have 0.15 to 0.4 of it, and some lie between.", "The hybrid's gaps of these glasses can miss those of real films by about 2 eV either way. Silica's is 9.9 eV against a measured 8.9 (Afanas'ev and Stesmans, 2000), and MgO's barriers on GaN are 2.3 eV for holes and 0.1 for electrons, against a measured 1.2 and 2.8 (Supardan and colleagues, 2019)."], "quench_ps": 13.8, "partly_crystallised": false, "density_g_cm3": 4.197, "optical_permittivity_zz": 3.545, "gap_ev": {"r2scan": 3.762, "hse06": 4.684, "dielectric_dependent_pbe0": 5.693, "dielectric_dependent_pbe0_with_vibrations": 5.526}, "cations": {"Sc": {"anions_around": 5.0, "median_bond_angstrom": 2.065}, "Sr": {"anions_around": 6.111, "median_bond_angstrom": 2.561}}, "largest_force_left_ev_angstrom": 0.02, "structure_from_learned_potential": {"lattice_angstrom": [[11.885, 0.0, 0.0], [0.0, 11.885, 0.0], [0.0, 0.0, 11.885]], "sites_fractional": [["O", 0.5359, 0.9546, 0.0294], ["Sc", 0.2356, 0.7462, 0.4373], ["Sc", 0.2329, 0.8212, 0.8632], ["O", 0.2237, 0.4094, 0.6873], ["O", 0.2313, 0.875, 0.706], ["Sr", 0.1429, 0.1526, 0.9949], ["O", 0.8884, 0.6211, 0.6563], ["Sc", 0.9975, 0.5696, 0.3803], ["Sr", 0.0623, 0.7157, 0.6704], ["O", 0.9334, 0.3153, 0.6727], ["Sr", 0.7994, 0.7303, 0.5077], ["O", 0.6191, 0.6215, 0.798], ["Sr", 0.3422, 0.5457, 0.8231], ["O", 0.6779, 0.3242, 0.9942], ["O", 0.0008, 0.996, 0.171], ["Sc", 0.1457, 0.4276, 0.1292], ["O", 0.7237, 0.5759, 0.0151], ["O", 0.1982, 0.9381, 0.9777], ["Sr", 0.8092, 0.1834, 0.5434], ["O", 0.1536, 0.6746, 0.8452], ["Sr", 0.546, 0.0657, 0.8221], ["Sc", 0.6995, 0.9821, 0.0493], ["O", 0.2035, 0.3513, 0.9791], ["O", 0.9852, 0.5074, 0.938], ["Sr", 0.5709, 0.7782, 0.9025], ["O", 0.1035, 0.3578, 0.4081], ["O", 0.362, 0.8437, 0.509], ["O", 0.1203, 0.6351, 0.4912], ["Sr", 0.3264, 0.2552, 0.7812], ["Sr", 0.4906, 0.0218, 0.5376], ["Sc", 0.3961, 0.8015, 0.6728], ["Sr", 0.7845, 0.9394, 0.7052], ["O", 0.1599, 0.8616, 0.3501], ["O", 0.7205, 0.1228, 0.7226], ["O", 0.5068, 0.412, 0.735], ["O", 0.9698, 0.7503, 0.0375], ["O", 0.1429, 0.1546, 0.776], ["Sc", 0.6753, 0.2665, 0.1499], ["O", 0.707, 0.8801, 0.1731], ["O", 0.4809, 0.3802, 0.4827], ["O", 0.4173, 0.6364, 0.6325], ["Sr", 0.2825, 0.4774, 0.4942], ["Sc", 0.357, 0.9996, 0.0428], ["O", 0.707, 0.3639, 0.5793], ["Sr", 0.6834, 0.4448, 0.3948], ["Sr", 0.8614, 0.4335, 0.0698], ["Sc", 0.9252, 0.1403, 0.1605], ["O", 0.6453, 0.6064, 0.5168], ["Sr", 0.397, 0.3023, 0.0635], ["Sr", 0.5058, 0.7172, 0.4219], ["O", 0.357, 0.1503, 0.4134], ["Sc", 0.1118, 0.0076, 0.6983], ["O", 0.0414, 0.2742, 0.1687], ["O", 0.9308, 0.1473, 0.9865], ["Sr", 0.0758, 0.379, 0.8187], ["Sr", 0.2029, 0.2208, 0.2959], ["O", 0.5303, 0.2869, 0.223], ["O", 0.4656, 0.1683, 0.672], ["O", 0.1898, 0.5983, 0.0979], ["O", 0.8034, 0.9406, 0.4986], ["Sr", 0.3845, 0.5843, 0.1683], ["Sc", 0.5653, 0.5559, 0.6573], ["O", 0.5296, 0.9193, 0.3399], ["Sr", 0.9889, 0.9699, 0.3934], ["O", 0.3812, 0.759, 0.8471], ["Sc", 0.8396, 0.451, 0.6391], ["O", 0.612, 0.1715, 0.4536], ["Sr", 0.8123, 0.249, 0.8426], ["Sc", 0.5322, 0.8462, 0.1891], ["Sr", 0.1381, 0.8325, 0.1566], ["Sc", 0.555, 0.2994, 0.6173], ["Sc", 0.6226, 0.4772, 0.9162], ["Sc", 0.483, 0.2483, 0.3786], ["O", 0.7879, 0.3489, 0.2376], ["O", 0.8869, 0.4563, 0.4457], ["O", 0.3319, 0.6371, 0.3635], ["Sr", 0.7076, 0.0192, 0.3353], ["Sc", 0.955, 0.3385, 0.3218], ["O", 0.0711, 0.0612, 0.5514], ["O", 0.2902, 0.0993, 0.1539], ["Sr", 0.1033, 0.2584, 0.5812], ["O", 0.0003, 0.4917, 0.2269], ["O", 0.7453, 0.1137, 0.1482], ["O", 0.4657, 0.4877, 0.9816], ["O", 0.3853, 0.1307, 0.9352], ["Sc", 0.0739, 0.6327, 0.9871], ["Sr", 0.3295, 0.9731, 0.3234], ["O", 0.5351, 0.8917, 0.7044], ["O", 0.5596, 0.6894, 0.2235], ["O", 0.9134, 0.168, 0.3454], ["Sr", 0.8288, 0.6347, 0.852], ["O", 0.9886, 0.9044, 0.7539], ["O", 0.7515, 0.9021, 0.9114], ["Sr", 0.7988, 0.7038, 0.1658], ["Sr", 0.9582, 0.9374, 0.9565], ["O", 0.7733, 0.447, 0.7991], ["O", 0.3633, 0.8578, 0.1525], ["O", 0.8999, 0.6969, 0.3448], ["O", 0.2814, 0.3908, 0.2112]]}, "structure_after_r2scan": {"lattice_angstrom": [[12.004, 0.217, 0.008], [0.217, 11.019, 0.018], [0.008, 0.018, 12.085]], "sites_fractional": [["O", 0.5461, 0.9356, 0.0333], ["Sc", 0.2244, 0.7799, 0.475], ["Sc", 0.225, 0.8689, 0.8469], ["O", 0.2015, 0.3877, 0.6949], ["O", 0.202, 0.8459, 0.6657], ["Sr", 0.1534, 0.1343, 0.0249], ["O", 0.8723, 0.6193, 0.6708], ["Sc", 0.0347, 0.584, 0.3662], ["Sr", 0.064, 0.6625, 0.6973], ["O", 0.9291, 0.3094, 0.6726], ["Sr", 0.827, 0.7098, 0.4925], ["O", 0.6238, 0.6209, 0.7952], ["Sr", 0.3261, 0.5105, 0.8304], ["O", 0.6319, 0.298, 0.9873], ["O", 0.0035, 0.0094, 0.1513], ["Sc", 0.1524, 0.4307, 0.1227], ["O", 0.7155, 0.5834, 0.0106], ["O", 0.2033, 0.9115, 0.0046], ["Sr", 0.8174, 0.1802, 0.54], ["O", 0.1912, 0.6922, 0.8527], ["Sr", 0.5317, 0.0303, 0.8257], ["Sc", 0.7015, 0.9747, 0.0527], ["O", 0.208, 0.3494, 0.9718], ["O", 0.0006, 0.5342, 0.8958], ["Sr", 0.5266, 0.7234, 0.946], ["O", 0.0954, 0.3946, 0.3892], ["O", 0.37, 0.864, 0.5173], ["O", 0.1123, 0.6449, 0.5068], ["Sr", 0.2936, 0.198, 0.7733], ["Sr", 0.5088, 0.021, 0.5295], ["Sc", 0.4004, 0.8075, 0.6744], ["Sr", 0.7544, 0.9174, 0.6872], ["O", 0.171, 0.8965, 0.3635], ["O", 0.6837, 0.133, 0.6912], ["O", 0.5277, 0.399, 0.7575], ["O", 0.9628, 0.7578, 0.0219], ["O", 0.1363, 0.0517, 0.8101], ["Sc", 0.6705, 0.2864, 0.1448], ["O", 0.7252, 0.8595, 0.174], ["O", 0.4838, 0.402, 0.5015], ["O", 0.4093, 0.6273, 0.6483], ["Sr", 0.2928, 0.4908, 0.5193], ["Sc", 0.3667, 0.9659, 0.0453], ["O", 0.7002, 0.3864, 0.5949], ["Sr", 0.6773, 0.4615, 0.3935], ["Sr", 0.8748, 0.4309, 0.0246], ["Sc", 0.9199, 0.1605, 0.154], ["O", 0.6511, 0.6234, 0.5282], ["Sr", 0.4064, 0.2897, 0.0604], ["Sr", 0.4989, 0.7133, 0.4376], ["O", 0.3655, 0.1607, 0.4085], ["Sc", 0.0739, 0.973, 0.6751], ["O", 0.0522, 0.2786, 0.1674], ["O", 0.936, 0.1978, 0.9795], ["Sr", 0.0516, 0.338, 0.8343], ["Sr", 0.2048, 0.2188, 0.2996], ["O", 0.5386, 0.3195, 0.2349], ["O", 0.4505, 0.1561, 0.6733], ["O", 0.1917, 0.6081, 0.0989], ["O", 0.8033, 0.9439, 0.4931], ["Sr", 0.3798, 0.5858, 0.1915], ["Sc", 0.5698, 0.5477, 0.6559], ["O", 0.548, 0.9072, 0.3394], ["Sr", 0.9826, 0.9708, 0.3827], ["O", 0.3871, 0.8567, 0.8433], ["Sc", 0.8225, 0.4495, 0.6833], ["O", 0.6186, 0.1878, 0.45], ["Sr", 0.7728, 0.205, 0.8562], ["Sc", 0.564, 0.8113, 0.2025], ["Sr", 0.121, 0.8209, 0.1784], ["Sc", 0.5683, 0.2754, 0.6367], ["Sc", 0.618, 0.4675, 0.9063], ["Sc", 0.4845, 0.2722, 0.386], ["O", 0.8023, 0.3661, 0.1991], ["O", 0.8815, 0.5103, 0.3959], ["O", 0.3122, 0.6564, 0.3842], ["Sr", 0.7119, 0.0239, 0.3295], ["Sc", 0.9482, 0.3675, 0.2952], ["O", 0.0322, 0.08, 0.5527], ["O", 0.3062, 0.0856, 0.1565], ["Sr", 0.084, 0.2867, 0.5583], ["O", 0.0027, 0.5151, 0.1959], ["O", 0.7446, 0.1191, 0.1428], ["O", 0.464, 0.5193, 0.9778], ["O", 0.3741, 0.1116, 0.9371], ["Sc", 0.0894, 0.6507, 0.9753], ["Sr", 0.3523, 0.9628, 0.3177], ["O", 0.5497, 0.8775, 0.6765], ["O", 0.5794, 0.6467, 0.2625], ["O", 0.9075, 0.1859, 0.3331], ["Sr", 0.8213, 0.6715, 0.863], ["O", 0.9598, 0.8729, 0.7455], ["O", 0.7574, 0.9671, 0.8988], ["Sr", 0.8377, 0.675, 0.1763], ["Sr", 0.9632, 0.9569, 0.9389], ["O", 0.7838, 0.422, 0.8403], ["O", 0.3995, 0.8148, 0.1527], ["O", 0.9639, 0.7456, 0.3244], ["O", 0.2856, 0.3839, 0.2055]]}, "run_times": ["r²SCAN and HSE06 on the channel's crystal in our DFT code (8 atoms): 8 s on 16 vCPUs (Intel Xeon).", "melt and quench of the insulator on the channel with PET-MAD, 10 runs (279 atoms): 1,026 to 2,203 s each on 16 vCPUs (AMD EPYC).", "r²SCAN relaxation of the stack in our DFT code, 10 runs (375 atoms): 272 to 489 s each on 16 vCPUs (AMD EPYC, Intel Xeon).", "melt, quench and vibrations of the glass with PET-MAD, on its energy's gradient, 6 runs (99 atoms): 3,382 to 3,461 s each on 4 vCPUs (AMD EPYC).", "r²SCAN relaxation of the glass in our DFT code, 6 runs (99 atoms): 219 to 366 s each on 16 vCPUs (AMD EPYC, Intel Xeon).", "levels of the glass in our DFT code, once with HSE06 and twice with dielectric-dependent PBE0, 6 runs (99 atoms): 229 to 438 s each on 16 vCPUs (AMD EPYC, Intel Xeon)."]}